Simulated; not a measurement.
{"formula": "Pr2Ru2O7", "space_group": "Fd-3m", "property": "electric field gradients and quadrupole couplings", "method": {"name": "r²SCAN", "program": "our DFT code", "known_error": "In our tests on 74 crystals, none a known magnet or with a U, 83 quadrupole couplings lay typically 10% from the measured ones, but small ones can be far off, and in four salts with nearly degenerate d orbitals Fe's Mössbauer splittings were mostly 1.6 to 3 times too large."}, "notes": ["The gradients are for atoms at rest. Vzz is the tensor's principal value of largest size. A coupling is the size of eQVzz/h, for the isotope's tabulated quadrupole moment Q (Stone, IAEA, INDC(NDS)-0833, 2021). A site's number counts its element's sites in the structure's order.", "Any hyperfine field from the 4f moments of Pr is left out.", "The remaining notes are on the crystal's structure and ground state.", "Pr is calculated as trivalent, with its 4f electrons held in the core, so their moment and levels are left out. Its PAW file is pslibrary's, regenerated with an added f projector that was set by agreement with VASP.", "Pr's filled 4f level can really lie above the anions' bands, and narrow the gap greatly.", "r²SCAN can choose the wrong magnetic order, or give one to a crystal that really has none."], "caution": "The crystal's structure or ground state is in some doubt; see the notes after the results.", "values": {"sites": {"Pr": {"Vzz_1e21_V_per_m2": null}, "Ru": {"Vzz_1e21_V_per_m2": -17.8, "asymmetry": 0.04, "isotope": "101Ru", "quadrupole_coupling_size_MHz": 198, "highest_NQR_line_MHz": 59.3}, "O1": {"Vzz_1e21_V_per_m2": -0.13, "asymmetry": 0.2, "Vzz_axis": "along ⟨100⟩", "isotope": "17O", "quadrupole_coupling_size_MHz": 0.08, "highest_NQR_line_MHz": 0.024}, "O2": {"Vzz_1e21_V_per_m2": 6.84, "asymmetry": 0.39, "Vzz_axis": "along ⟨110⟩", "isotope": "17O", "quadrupole_coupling_size_MHz": 4.23, "highest_NQR_line_MHz": 1.24}}}, "structure": {"origin_choice": 2, "cell": {"a": 10.439}, "sites": [["Pr", "16c", 0, 0, 0], ["Ru", "16d", 0.5, 0.5, 0.5], ["O", "8a", 0.125, 0.125, 0.125], ["O", "48f", 0.4207, 0.125, 0.125]], "relaxed_in": "r²SCAN", "starting_structure": "a calculated one from the Materials Project"}, "ground_state": {"method": "r²SCAN", "program": "our DFT code", "energy_above_hull_meV_per_atom": 12, "magnetic_order_without_4f_moments": "antiferromagnetic", "kind_of_order_is_decided_in_this_method": false}, "notes_on_the_results": {"notes": ["In 10²¹ V/m², Vzz comes out as −23.6 (asymmetry 0.06) at Pr. That isn't given as a value, since the 4f electrons are frozen as a round shell, which leaves out their own gradient.", "By Löwdin's projections, O1's p orbital along the axis of Vzz holds 1.66 electrons, and the two across it 1.66 each on average; O2's p orbital along the axis of Vzz holds 1.54 electrons, and the two across it 1.70 each on average. These counts move charge from anions to cations, so they compare only between sites with like neighbours, and to about 0.03 electron. In our tests an imbalance of under 0.2 electron followed the gradient poorly.", "The structure's symmetry would allow no gradient at O1, but the magnetic order, or a distortion too slight to be shown, breaks that symmetry.", "The gradients are those of the magnetic state, whose order, uneven filling of the orbitals or slight distortion can give a site a gradient or an asymmetry that the structure's symmetry forbids. Where it makes a site's atoms differ, the largest is given. Vzz runs from +6.51 to +6.84 at O2. An NQR line leaves out the hyperfine field of that order, which would split it.", "The remaining notes are on the crystal's structure and ground state.", "The magnetic order is undecided, since the states that were compared may fill their orbitals differently.", "In its magnetic order, a distortion shifts atoms by up to 0.02 Å, which is averaged out in the structure that is given.", "Without a U, the gap in r²SCAN of a compound with moments on an open d shell can be several times too narrow.", "The ground state leaves out spin–orbit coupling, which is strong on Ru, and can change or remove the moments, and with them the order and any gap."]}, "run_times": {"this_property": ["Our DFT code, r²SCAN single point with electric field gradients (44 atoms, 64 k-points, spin-polarised): 40 s on 16 vCPUs (AMD EPYC).", "Our DFT code, r²SCAN single point (44 atoms, 64 k-points, spin-polarised): 44 s on 16 vCPUs (AMD EPYC).", "Together these used 22 vCPU-minutes."]}}